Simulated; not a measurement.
{"defect": "a vacancy of Al", "place": "6.6 Å into the In₀.₅Al₀.₅As from interface 1, the (001) interface of In₀.₅Ga₀.₅As under In₀.₅Al₀.₅As", "stack": "In₀.₅Al₀.₅As on In₀.₅Ga₀.₅As(001)", "series": ["the Al vacancy in a stack of In₀.₅Al₀.₅As on In₀.₅Ga₀.₅As(001), by its depth at interface 1, the (001) interface of In₀.₅Ga₀.₅As under In₀.₅Al₀.₅As"], "model": "The clean cell has 192 atoms and is 11.8 × 11.8 Å in the plane. It repeats 19 Å of In₀.₅Ga₀.₅As and 16 Å of In₀.₅Al₀.₅As, with no vacuum. The cell is a coherent (001) superlattice of 19 Å of In₀.₅Ga₀.₅As and 16 Å of In₀.₅Al₀.₅As, with InP's r²SCAN lattice constant in the plane (a = 5.907 Å). The In₀.₅Ga₀.₅As is stretched by 0.3%. The In₀.₅Al₀.₅As is stretched by 0.3%. An alloy is ordered, so that each site's four neighbours have their sublattice's mean composition, and its band edges differ somewhat from a random one's. It was built from the ideal lattices, and r²SCAN relaxed its atoms and its period.", "method": "Plane-wave PAW DFT in our DFT code, with waves that fade out about a cutoff of 510 eV and end at 561, the one k-point (¼, ¼, ¼) and 0.01 eV of Gaussian smearing. The meta-GGA r²SCAN and the screened hybrid HSE06 each relaxed all the atoms, at a fixed lattice. The learned potential PET-MAD, which knows no charge, relaxed 70 starts near this site and proposed 32 forms. Rough neutral single points, and then the relaxed states' orbitals, suggested which charges could be stable with the Fermi level between about -0.2 and 1.2 eV on HSE06's scale below. No charge past ±4 was tried, nor past ±2 in a cell that differs from the clean one only by an O atom or an added H. r²SCAN relaxed the likeliest forms, and some that were built by rule, with the charge +3, +2, +1, 0, −1, −2 or −3. In each charge that it held, it also relaxed any new form among the lowest two that another learned potential found from those forms and 32 or more distortions. That search had two rounds, whose starts and forms are counted together, repeats included. The second had more and other distortions, and handed up to twice as many forms to r²SCAN. HSE06 relaxed the lowest of them and further starts, with the charge +3, +2, +1, 0, −1, −2 or −3. Each charge's lowest state was then solved again, in every functional, with a free spin and a search for lower electronic states. A charge counts only if it stays at the defect. Its periodic images are removed by this study's own solution of Komsa and Pasquarello's model, with a Gaussian charge and a fitted dipole between layers of calculated permittivity, lined up at the far atoms. As a check, HSE06 relaxed each state again in a cell of twice the area, without that search. A layer's band edges are calculated apart, in the same functional on a k-mesh, and lined up by the potential at its inner atoms. They are the bulk material's, and lack a thin layer's confinement, though a monolayer's are those of the lone sheet. A crystal's have r²SCAN's shift from spin–orbit coupling, which nothing else has, and a glass's lie in the tails of its bands. No energy has vibrations or temperature.", "known_errors": "Against 10 measured levels of dangling bonds at Si and SiC under SiO₂, HSE06 was 0.58 eV off on average (28% of the gap). That failed our check, as it did no better between like cases than predicting no change. On Si its +1/0 levels were on average 0.31 eV too low (28%), and its 0/−1 levels 0.13 eV too high (12%). On SiC those of a C adatom over a second-layer C, which may not be the measured centre, were 2.01 eV too high (62%). Against 46 measured levels of main-group defects in bulk crystals, placed in the middle of such stacks' channels, HSE06 gave a value for 43, and was 0.13 eV off on average (7% of the gap). That missed our marks, but beat predicting no change between like cases. Against 24 measured levels of transition metals placed likewise, HSE06 was 0.18 eV off on average (13% of the gap). That passed our check. Against 7 measured valence offsets of heterojunctions, HSE06 was 0.12 eV off on average (23% of their size). That missed our marks, but beat predicting no change between like cases. HSE06's isotropic hyperfine couplings were a median of 22% from 9 measured ones. That missed our marks, but beat predicting no change between like cases. This stack's HSE06 barrier for holes from In₀.₅Ga₀.₅As into In₀.₅Al₀.₅As, as a mean over its interfaces, is 0.00 eV (1%) over the median of 2 laboratories' measurements. A 4×4 k-mesh moved r²SCAN's formation energies of seven defects by up to 0.03 eV (about 1%) in a stack on Si that is 12 Å wide, and a Si vacancy's by 0.18 eV (about 5%) in one of 11 Å. The search for forms had one round unless the method says two, and it can miss a lower one, above all in a glass. After one round, a harder search put some charge over 0.1 eV lower in r²SCAN in 18 of 70 random defects, by 0.55 eV on average (19% of those formation energies) and up to 1.3. After two, a third round did so in 8 of 50 others, by 0.47 eV on average (23% of those formation energies) and up to 1.0. A state with fewer than two unpaired electrons had our DFT code's light search for lower electronic states, and its standard one lowered none of 180 such states. In 139 defects, VASP's r²SCAN levels on the same structures differed by 0.02 eV on average (0.8% of the first layer's HSE06 gap).", "notes": ["In HSE06's charge +3, +2, +1 and 0 a neighbouring As has moved into the vacant site and left its own, which makes another defect. So a level between such a charge and another joins two different defects.", "At a level outside the gap of In₀.₅Ga₀.₅As, one of the two charges would in time give its carrier to those bands. It stays at the defect here, since this thin cell's gap is wider or its own atoms hold it.", "In HISS charge −1 has another spin than in HSE06."], "conventions": "Edges, levels and orbitals count from each functional's own valence edge of In₀.₅Ga₀.₅As, where that layer comes nearest to the defect. A formation energy has the Fermi level there, and exchanges atoms with fcc Al. A solid element has its r²SCAN structure, a dense k-mesh, and no spin unless it's Cr, Mn, Fe, Co or Ni. A hybrid's energy for a metal is a doubtful zero, as the program often warned there of an unstable state, and its search lowered Co and Ni by 0.1 to 0.3 eV an atom. Atoms keep their numbers in the clean stack. The near atoms' places count from the defect's centre, with z across the layers. Each is at its periodic image nearest that, so a bond may cross the cell's edge. An IAO charge is an atom's charge in our DFT code's intrinsic atomic orbitals. A distortion includes any shift of whole layers against each other, which so small a cell can exaggerate.", "the_site_in_the_clean_stack_in_HSE06": {"atoms": [{"atom": "Al141", "bonds_angstrom": ["As 2.481", "As 2.481", "As 2.482", "As 2.482"], "bond_angles_degrees": [106.9, 107.0, 107.0, 108.3, 113.9, 113.9], "iao_charge": 0.34}], "distances_between_its_neighbours_angstrom": [3.99, 3.99, 3.99, 4.02, 4.16, 4.16]}, "band_edges_eV": {"HSE06": {"In₀.₅Ga₀.₅As": {"valence": 0.0, "conduction": 0.51}, "In₀.₅Al₀.₅As": {"valence": -0.22, "conduction": 1.11}}, "HISS": {"In₀.₅Ga₀.₅As": {"valence": 0.0, "conduction": 0.83}, "In₀.₅Al₀.₅As": {"valence": -0.24, "conduction": 1.47}}, "TASK": {"In₀.₅Ga₀.₅As": {"valence": 0.0, "conduction": 0.82}, "In₀.₅Al₀.₅As": {"valence": -0.26, "conduction": 1.62}}, "r²SCAN": {"In₀.₅Ga₀.₅As": {"valence": 0.0, "conduction": 0.19}, "In₀.₅Al₀.₅As": {"valence": -0.22, "conduction": 0.85}}, "G₀W₀ from HSE06, in the bulk crystal, on HSE06's scale, with no like correction to the defect's levels": {"known_error": "G₀W₀'s edges aren't shown to be better than the hybrids'. It has no vertex terms or vibrations, its gap of Si is 1.41 eV, or 26% over the 1.12 measured at room temperature, and a start from r²SCAN made seven crystals' gaps 6 to 15% narrower.", "In₀.₅Ga₀.₅As": {"valence": -0.54, "conduction": 0.13}, "In₀.₅Al₀.₅As": {"valence": -0.81, "conduction": 0.78}}}, "lowest held charges as the Fermi level rises through the gap of In₀.₅Ga₀.₅As": {"HSE06": ["+1"], "HISS": ["+1", "−2", "−3"], "TASK": ["+1", "−2", "−3"], "r²SCAN": ["+1"]}, "charge_transition_levels": [{"charges": "+3/+2", "eV": {"HSE06": 0.1, "HISS": 0.29, "TASK": -0.11}, "against In₀.₅Ga₀.₅As": {"in the gap": ["HSE06", "HISS"], "under the valence edge": ["TASK"]}, "in_HSE06": {"both_charges_can_be_the_lowest": false, "mass_weighted_distortion_angstrom_root_u": 10.9, "from the edges of In₀.₅Ga₀.₅As, eV": {"over_valence": 0.1, "under_conduction": 0.42}, "from the edges of In₀.₅Al₀.₅As, eV": {"over_valence": 0.32, "under_conduction": 1.01}, "at the fixed atoms of charge +3": {"vertical_level_eV": 0.63, "relaxation_energy_eV": 0.53}, "eV in a cell of twice the area": 0.05}}, {"charges": "+3/+1", "eV": {"HSE06": -0.25, "HISS": -0.07, "TASK": -0.41, "r²SCAN": -0.47}, "against In₀.₅Ga₀.₅As": {"under the valence edge": ["HSE06", "HISS", "TASK", "r²SCAN"]}, "in_HSE06": {"both_charges_can_be_the_lowest": true, "mass_weighted_distortion_angstrom_root_u": 33.4, "note": "The two charges differ in their bonds, so the distortion and any relaxation energy include that rebonding, which may have a barrier.", "from the edges of In₀.₅Ga₀.₅As, eV": {"over_valence": -0.25, "under_conduction": 0.76}, "from the edges of In₀.₅Al₀.₅As, eV": {"over_valence": -0.03, "under_conduction": 1.36}, "eV in a cell of twice the area": -0.21}}, {"charges": "+2/+1", "eV": {"HSE06": -0.6, "HISS": -0.42, "TASK": -0.71}, "against In₀.₅Ga₀.₅As": {"under the valence edge": ["HSE06", "HISS", "TASK"]}, "in_HSE06": {"both_charges_can_be_the_lowest": false, "mass_weighted_distortion_angstrom_root_u": 32.8, "note": "The two charges differ in their bonds, so the distortion and any relaxation energy include that rebonding, which may have a barrier.", "from the edges of In₀.₅Ga₀.₅As, eV": {"over_valence": -0.6, "under_conduction": 1.11}, "from the edges of In₀.₅Al₀.₅As, eV": {"over_valence": -0.38, "under_conduction": 1.71}, "at the fixed atoms of charge +2": {"vertical_level_eV": 0.16, "relaxation_energy_eV": 0.75}, "eV in a cell of twice the area": -0.47}}, {"charges": "+1/0", "eV": {"HSE06": 0.99, "HISS": 1.24, "TASK": 0.91, "r²SCAN": 0.74}, "against In₀.₅Ga₀.₅As": {"over the conduction edge": ["HSE06", "HISS", "TASK", "r²SCAN"]}, "in_HSE06": {"both_charges_can_be_the_lowest": false, "mass_weighted_distortion_angstrom_root_u": 8.0, "from the edges of In₀.₅Ga₀.₅As, eV": {"over_valence": 0.99, "under_conduction": -0.47}, "from the edges of In₀.₅Al₀.₅As, eV": {"over_valence": 1.21, "under_conduction": 0.12}, "at the fixed atoms of charge +1": {"vertical_level_eV": 1.29, "relaxation_energy_eV": 0.3}, "at the fixed atoms of charge 0": {"vertical_level_eV": 0.53, "relaxation_energy_eV": 0.45}, "eV in a cell of twice the area": 0.89}}, {"charges": "+1/−2", "eV": {"HSE06": 0.53, "HISS": 0.65, "TASK": 0.32, "r²SCAN": 0.27}, "against In₀.₅Ga₀.₅As": {"over the conduction edge": ["HSE06", "r²SCAN"], "in the gap": ["HISS", "TASK"]}, "in_HSE06": {"both_charges_can_be_the_lowest": true, "mass_weighted_distortion_angstrom_root_u": 22.6, "note": "The two charges differ in their bonds, so the distortion and any relaxation energy include that rebonding, which may have a barrier.", "from the edges of In₀.₅Ga₀.₅As, eV": {"over_valence": 0.53, "under_conduction": -0.01}, "from the edges of In₀.₅Al₀.₅As, eV": {"over_valence": 0.75, "under_conduction": 0.58}, "eV in a cell of twice the area": 0.51}}, {"charges": "0/−1", "eV": {"HSE06": 0.37, "HISS": 0.28, "TASK": -0.11, "r²SCAN": 0.01}, "against In₀.₅Ga₀.₅As": {"in the gap": ["HSE06", "HISS", "r²SCAN"], "under the valence edge": ["TASK"]}, "in_HSE06": {"both_charges_can_be_the_lowest": false, "mass_weighted_distortion_angstrom_root_u": 22.9, "note": "The two charges differ in their bonds, so the distortion and any relaxation energy include that rebonding, which may have a barrier.", "from the edges of In₀.₅Ga₀.₅As, eV": {"over_valence": 0.37, "under_conduction": 0.15}, "from the edges of In₀.₅Al₀.₅As, eV": {"over_valence": 0.59, "under_conduction": 0.75}, "at the fixed atoms of charge 0": {"vertical_level_eV": 1.28, "relaxation_energy_eV": 0.92}, "at the fixed atoms of charge −1": {"vertical_level_eV": -0.23, "relaxation_energy_eV": 0.59}, "eV in a cell of twice the area": 0.42}}, {"charges": "−1/−2", "eV": {"HSE06": 0.23, "HISS": 0.44, "TASK": 0.16, "r²SCAN": 0.06}, "against In₀.₅Ga₀.₅As": {"in the gap": ["HSE06", "HISS", "TASK", "r²SCAN"]}, "in_HSE06": {"both_charges_can_be_the_lowest": false, "mass_weighted_distortion_angstrom_root_u": 4.4, "from the edges of In₀.₅Ga₀.₅As, eV": {"over_valence": 0.23, "under_conduction": 0.29}, "from the edges of In₀.₅Al₀.₅As, eV": {"over_valence": 0.45, "under_conduction": 0.88}, "at the fixed atoms of charge −1": {"vertical_level_eV": 0.45, "relaxation_energy_eV": 0.22}, "at the fixed atoms of charge −2": {"vertical_level_eV": 0.06, "relaxation_energy_eV": 0.17}, "eV in a cell of twice the area": 0.22}}, {"charges": "−2/−3", "eV": {"HSE06": 0.58, "HISS": 0.81, "TASK": 0.56, "r²SCAN": 0.4}, "against In₀.₅Ga₀.₅As": {"over the conduction edge": ["HSE06", "r²SCAN"], "in the gap": ["HISS", "TASK"]}, "in_HSE06": {"both_charges_can_be_the_lowest": true, "mass_weighted_distortion_angstrom_root_u": 4.7, "from the edges of In₀.₅Ga₀.₅As, eV": {"over_valence": 0.58, "under_conduction": -0.07}, "from the edges of In₀.₅Al₀.₅As, eV": {"over_valence": 0.81, "under_conduction": 0.53}, "at the fixed atoms of charge −2": {"vertical_level_eV": 0.92, "relaxation_energy_eV": 0.34}, "at the fixed atoms of charge −3": {"vertical_level_eV": 0.41, "relaxation_energy_eV": 0.18}, "eV in a cell of twice the area": 0.5}}], "U = E(q+1) + E(q−1) − 2E(q), in eV, by q": {"+2": {"HSE06": -0.7, "HISS": -0.72, "TASK": -0.6}, "+1": {"HSE06": 1.58, "HISS": 1.67, "TASK": 1.62}, "0": {"HSE06": -0.62, "HISS": -0.96, "TASK": -1.02, "r²SCAN": -0.73}, "−1": {"HSE06": -0.14, "HISS": 0.16, "TASK": 0.27, "r²SCAN": 0.05}, "−2": {"HSE06": 0.36, "HISS": 0.38, "TASK": 0.4, "r²SCAN": 0.34}}, "charge_states": [{"charge": "+3", "formation_energy_eV": {"HSE06": 3.8, "HISS": 3.84, "r²SCAN": 4.46}, "in_HSE06": {"net_spin_moment_mu_B": 0, "atoms": [{"atom": "As145", "bonds_angstrom": {"As129": 2.47, "Al157": 2.511, "In137": 2.647, "In153": 2.665}, "bond_angles_degrees": [104.1, 106.4, 106.9, 109.3, 110.0, 119.0], "iao_charge": -0.14, "iao_charge_in_the_clean_stack": -0.3}, {"atom": "As149", "bonds_angstrom": {"As129": 2.497, "Al158": 2.53, "In140": 2.656, "In155": 2.666}, "bond_angles_degrees": [105.5, 106.5, 108.6, 109.9, 110.3, 115.5], "iao_charge": -0.15, "iao_charge_in_the_clean_stack": -0.3}, {"atom": "As129", "bonds_angstrom": {"As145": 2.47, "As133": 2.496, "As149": 2.497}, "bond_angles_degrees": [103.4, 104.1, 106.0], "iao_charge": 0.11, "iao_charge_in_the_clean_stack": -0.29}, {"atom": "As133", "bonds_angstrom": {"As129": 2.496, "Al125": 2.522, "In139": 2.652, "In123": 2.661}, "bond_angles_degrees": [106.0, 107.3, 109.1, 109.8, 110.0, 114.3], "iao_charge": -0.14, "iao_charge_in_the_clean_stack": -0.29}, {"atom": "In121", "bonds_angstrom": {"As113": 2.562, "As119": 2.563, "As135": 2.568}, "bond_angles_degrees": [115.2, 119.1, 119.3], "iao_charge": 0.38, "iao_charge_in_the_clean_stack": 0.25}, {"atom": "Al126", "bonds_angstrom": {"As114": 2.399, "As117": 2.402, "As134": 2.408}, "bond_angles_degrees": [118.0, 118.8, 120.8], "iao_charge": 0.46, "iao_charge_in_the_clean_stack": 0.34}, {"atom": "In138", "bonds_angstrom": {"As151": 2.563, "As146": 2.565, "As136": 2.574}, "bond_angles_degrees": [114.9, 118.8, 120.2], "iao_charge": 0.38, "iao_charge_in_the_clean_stack": 0.25}], "distances_across_the_defect_angstrom": {"As145–As129": 2.47, "As129–As133": 2.5, "As149–As129": 2.5, "As145–As149": 3.9, "As145–As133": 3.92, "As149–As133": 3.99}, "new_bonds_angstrom": {"As129–As133": 2.5, "As129–As145": 2.47, "As129–As149": 2.5}, "broken_bonds_angstrom": {"In121–As129": 4.46, "Al126–As129": 4.71, "As129–In138": 4.46}, "largest_move_of_a_host_atom_angstrom": {"within 5 Å": 2.38, "beyond": 0.15}, "localised_orbitals": [{"eV": 0.59, "spin": "both", "filling": 0.0, "share_on_the_near_atoms": 0.63, "largest_shares": {"In138": 0.15, "In121": 0.14, "As129": 0.08, "Al126": 0.07}}, {"eV": 1.16, "spin": "both", "filling": 0.0, "share_on_the_near_atoms": 0.52, "largest_shares": {"As129": 0.13, "As133": 0.07, "In121": 0.06, "Al125": 0.04}}], "included_correction_for_periodic_images_eV": 0.25, "near_atoms_angstrom": {"As129": [-0.14, 0.01, -0.01], "As133": [1.36, -1.48, -1.34], "As149": [1.36, 1.33, 1.49], "As145": [-1.29, -1.52, 1.54], "Al125": [-0.01, -2.93, -2.88], "In123": [2.94, 0.02, -2.87], "Al158": [-0.01, 2.87, 2.96], "In140": [2.94, 2.9, 0.04], "In137": [-2.94, -2.98, 0.07], "In153": [-2.91, -0.03, 3.04], "In139": [2.97, -2.99, 0.12], "In155": [2.99, -0.1, 3.03], "Al157": [0.08, -3.04, 3.0], "In121": [-3.26, -0.26, -3.18], "In138": [-3.25, 3.2, 0.3], "Al126": [0.32, 3.34, -3.31], "As113": [-1.31, -1.42, -4.36], "As146": [-1.3, 4.39, 1.46], "As117": [1.36, 1.46, -4.39], "As130": [-1.35, -4.41, -1.44], "As134": [1.37, 4.42, -1.43], "As151": [-4.57, 1.38, 1.53], "As135": [-4.58, -1.54, -1.39], "As114": [-1.41, 4.54, -4.47], "As119": [-4.58, 1.55, -4.43], "As136": [-4.57, 4.46, -1.51]}}, "change of HSE06's formation energy in a cell of twice the area, eV": 0.05}, {"charge": "+2", "formation_energy_eV": {"HSE06": 3.9, "HISS": 4.13}, "in_HSE06": {"net_spin_moment_mu_B": 1, "atoms": [{"atom": "As145", "bonds_angstrom": {"As129": 2.473, "Al157": 2.505, "In137": 2.654, "In153": 2.664}, "bond_angles_degrees": [103.3, 106.3, 106.3, 110.1, 111.2, 118.6], "iao_charge": -0.15, "iao_charge_in_the_clean_stack": -0.3}, {"atom": "As149", "bonds_angstrom": {"As129": 2.499, "Al158": 2.523, "In155": 2.659, "In140": 2.66}, "bond_angles_degrees": [106.0, 106.6, 109.1, 109.9, 110.1, 114.9], "iao_charge": -0.15, "iao_charge_in_the_clean_stack": -0.3}, {"atom": "As129", "bonds_angstrom": {"As145": 2.473, "As133": 2.495, "As149": 2.499}, "bond_angles_degrees": [104.2, 104.4, 106.0], "iao_charge": 0.14, "iao_charge_in_the_clean_stack": -0.29}, {"atom": "As133", "bonds_angstrom": {"As129": 2.495, "Al125": 2.519, "In139": 2.655, "In123": 2.662}, "bond_angles_degrees": [106.4, 108.0, 108.6, 108.7, 110.6, 114.4], "iao_charge": -0.15, "iao_charge_in_the_clean_stack": -0.29}, {"atom": "In121", "bonds_angstrom": {"As119": 2.624, "As135": 2.627, "As113": 2.663}, "bond_angles_degrees": [106.4, 107.3, 107.7], "iao_charge": 0.2, "iao_charge_in_the_clean_stack": 0.25}, {"atom": "Al126", "bonds_angstrom": {"As114": 2.402, "As117": 2.405, "As134": 2.41}, "bond_angles_degrees": [117.8, 118.8, 119.5], "iao_charge": 0.45, "iao_charge_in_the_clean_stack": 0.34}, {"atom": "In138", "bonds_angstrom": {"As151": 2.612, "As136": 2.619, "As146": 2.658}, "bond_angles_degrees": [108.3, 108.8, 108.9], "iao_charge": 0.22, "iao_charge_in_the_clean_stack": 0.25}], "distances_across_the_defect_angstrom": {"As145–As129": 2.47, "As129–As133": 2.49, "As149–As129": 2.5, "As145–As149": 3.92, "As145–As133": 3.93, "As149–As133": 3.99}, "new_bonds_angstrom": {"As129–As133": 2.49, "As129–As145": 2.47, "As129–As149": 2.5}, "broken_bonds_angstrom": {"In121–As129": 3.99, "Al126–As129": 4.68, "As129–In138": 4.05}, "largest_move_of_a_host_atom_angstrom": {"within 5 Å": 2.41, "beyond": 0.16}, "hirshfeld_spins": {"In121": 0.24, "In138": 0.21, "As119": 0.06, "As136": 0.05}, "hyperfine_couplings_MHz": [{"atom": "In121", "isotope": "In-115", "isotropic": 780.6, "principal_values": [702.9, 709.5, 929.2]}, {"atom": "In138", "isotope": "In-115", "isotropic": 478.9, "principal_values": [411.2, 417.2, 608.3]}, {"atom": "As129", "isotope": "As-75", "isotropic": 467.8, "principal_values": [462.8, 466.1, 474.6]}, {"atom": "As119", "isotope": "As-75", "isotropic": 23.9, "principal_values": [1.6, 3.2, 66.9]}], "localised_orbitals": [{"eV": 0.12, "spin": "down", "filling": 0.0, "share_on_the_near_atoms": 0.57, "largest_shares": {"In121": 0.2, "In138": 0.18, "As119": 0.05, "As136": 0.04}}, {"eV": 1.21, "spin": "up", "filling": 0.0, "share_on_the_near_atoms": 0.52, "largest_shares": {"As129": 0.14, "Al126": 0.08, "In138": 0.06, "As133": 0.06}}, {"eV": 1.27, "spin": "down", "filling": 0.0, "share_on_the_near_atoms": 0.57, "largest_shares": {"As129": 0.17, "As133": 0.08, "As149": 0.07, "In138": 0.04}}], "included_correction_for_periodic_images_eV": 0.11, "near_atoms_angstrom": {"As129": [-0.12, -0.01, -0.01], "As149": [1.38, 1.33, 1.48], "As133": [1.37, -1.49, -1.35], "As145": [-1.29, -1.55, 1.53], "Al158": [-0.03, 2.86, 2.91], "In121": [-3.01, 0.19, -2.75], "Al125": [-0.04, -2.89, -2.89], "In123": [2.95, 0.04, -2.85], "In140": [2.96, 2.88, 0.01], "In138": [-3.03, 2.8, -0.12], "In153": [-2.93, -0.04, 2.99], "In137": [-2.96, -2.97, 0.04], "In139": [2.98, -3.02, 0.11], "In155": [3.0, -0.12, 3.02], "Al157": [0.07, -3.06, 2.98], "As113": [-1.38, -1.3, -4.24], "As146": [-1.36, 4.27, 1.34], "Al126": [0.28, 3.32, -3.28], "As117": [1.36, 1.47, -4.37], "As130": [-1.35, -4.41, -1.44], "As134": [1.38, 4.43, -1.44], "As151": [-4.53, 1.39, 1.48], "As135": [-4.54, -1.48, -1.42], "As119": [-4.57, 1.54, -4.38], "As136": [-4.56, 4.43, -1.5], "As114": [-1.41, 4.55, -4.46]}}, "change of HSE06's formation energy in a cell of twice the area, eV": 0.0}, {"charge": "+1", "formation_energy_eV": {"HSE06": 3.31, "HISS": 3.71, "r²SCAN": 3.52}, "in_HSE06": {"net_spin_moment_mu_B": 0, "atoms": [{"atom": "As145", "bonds_angstrom": {"As129": 2.481, "As149": 2.49, "As133": 2.5}, "bond_angles_degrees": [104.5, 105.1, 106.2], "iao_charge": 0.14, "iao_charge_in_the_clean_stack": -0.3}, {"atom": "As149", "bonds_angstrom": {"As145": 2.49, "Al158": 2.516, "In140": 2.635, "In155": 2.663}, "bond_angles_degrees": [106.9, 107.5, 107.9, 108.5, 110.8, 115.0], "iao_charge": -0.16, "iao_charge_in_the_clean_stack": -0.3}, {"atom": "As129", "bonds_angstrom": {"As145": 2.481, "Al126": 2.498, "In138": 2.664, "In121": 2.664}, "bond_angles_degrees": [102.4, 104.9, 105.8, 111.5, 112.5, 118.2], "iao_charge": -0.16, "iao_charge_in_the_clean_stack": -0.29}, {"atom": "As133", "bonds_angstrom": {"As145": 2.5, "Al125": 2.524, "In123": 2.645, "In139": 2.663}, "bond_angles_degrees": [105.9, 107.4, 108.7, 109.5, 111.4, 113.7], "iao_charge": -0.16, "iao_charge_in_the_clean_stack": -0.29}, {"atom": "In137", "bonds_angstrom": {"As152": 2.676, "As135": 2.689, "As130": 2.747, "In153": 3.027}, "bond_angles_degrees": [98.4, 99.3, 99.7, 100.4, 102.1, 148.3], "iao_charge": 0.12, "iao_charge_in_the_clean_stack": 0.25}, {"atom": "In153", "bonds_angstrom": {"As167": 2.664, "As151": 2.685, "As161": 2.739, "In137": 3.027}, "bond_angles_degrees": [98.1, 100.6, 100.7, 101.5, 101.5, 147.0], "iao_charge": 0.13, "iao_charge_in_the_clean_stack": 0.25}, {"atom": "Al157", "bonds_angstrom": {"As162": 2.405, "As165": 2.414, "As150": 2.416}, "bond_angles_degrees": [117.7, 117.7, 117.9], "iao_charge": 0.42, "iao_charge_in_the_clean_stack": 0.34}], "distances_across_the_defect_angstrom": {"As145–As129": 2.48, "As145–As149": 2.49, "As145–As133": 2.5, "As149–As129": 3.93, "As129–As133": 3.95, "As149–As133": 3.99}, "new_bonds_angstrom": {"As129–As145": 2.48, "As133–As145": 2.5, "In137–In153": 3.03, "As145–As149": 2.49}, "broken_bonds_angstrom": {"In137–As145": 3.82, "As145–In153": 3.81, "As145–Al157": 4.62}, "largest_move_of_a_host_atom_angstrom": {"within 5 Å": 2.42, "beyond": 0.22}, "localised_orbitals": [{"eV": 1.25, "spin": "both", "filling": 0.0, "share_on_the_near_atoms": 0.53, "largest_shares": {"As145": 0.12, "As133": 0.07, "In137": 0.06, "As129": 0.05}}], "included_correction_for_periodic_images_eV": 0.03, "near_atoms_angstrom": {"As145": [-0.1, 0.02, 0.03], "As133": [1.39, -1.34, -1.45], "As149": [1.4, 1.49, 1.37], "As129": [-1.29, 1.56, -1.49], "In137": [-2.86, -2.58, 0.46], "In153": [-2.89, -0.44, 2.6], "Al125": [-0.04, -2.87, -2.85], "Al158": [-0.05, 2.87, 2.89], "In121": [-2.95, 0.01, -2.88], "In139": [2.97, -2.88, 0.05], "In155": [2.96, -0.04, 2.89], "In138": [-2.96, 2.96, 0.04], "In123": [3.01, 0.12, -2.95], "Al126": [0.07, 3.06, -2.96], "In140": [3.0, 3.03, -0.05], "As130": [-1.39, -4.18, -1.23], "As161": [-1.42, 1.24, 4.19], "Al157": [0.21, -3.3, 3.24], "As165": [1.36, -1.51, 4.39], "As150": [1.38, -4.44, 1.47], "As135": [-4.48, -1.47, -1.37], "As151": [-4.49, 1.4, 1.49], "As167": [-4.55, -1.53, 4.37], "As152": [-4.53, -4.41, 1.48], "As162": [-1.43, -4.54, 4.48]}}, "change of HSE06's formation energy in a cell of twice the area, eV": 0.13, "higher_forms_without_the_electronic_search": {"r²SCAN": [{"eV_higher": 0.18, "net_spin_moment_mu_B": 0, "new_bonds_angstrom": {"In121–In138": 3.0, "As129–As133": 2.5, "As129–As145": 2.48, "As129–As149": 2.51}, "broken_bonds_angstrom": {"In121–As129": 3.82, "Al126–As129": 4.68, "As129–In138": 3.84}}, {"eV_higher": 1.34, "net_spin_moment_mu_B": 0}]}}, {"charge": "0", "formation_energy_eV": {"HSE06": 4.29, "HISS": 4.95, "r²SCAN": 4.25}, "in_HSE06": {"net_spin_moment_mu_B": 1, "atoms": [{"atom": "As145", "bonds_angstrom": {"As129": 2.48, "As149": 2.49, "As133": 2.507}, "bond_angles_degrees": [104.3, 105.1, 106.3], "iao_charge": 0.15, "iao_charge_in_the_clean_stack": -0.3}, {"atom": "As149", "bonds_angstrom": {"As145": 2.49, "Al158": 2.522, "In140": 2.641, "In155": 2.666}, "bond_angles_degrees": [107.0, 107.6, 107.8, 108.0, 110.8, 115.4], "iao_charge": -0.16, "iao_charge_in_the_clean_stack": -0.3}, {"atom": "As129", "bonds_angstrom": {"As145": 2.48, "Al126": 2.498, "In121": 2.667, "In138": 2.67}, "bond_angles_degrees": [102.3, 103.7, 105.8, 111.3, 114.2, 117.9], "iao_charge": -0.16, "iao_charge_in_the_clean_stack": -0.29}, {"atom": "As133", "bonds_angstrom": {"As145": 2.507, "Al125": 2.523, "In123": 2.64, "In139": 2.674}, "bond_angles_degrees": [106.3, 106.7, 108.8, 109.5, 111.5, 113.7], "iao_charge": -0.16, "iao_charge_in_the_clean_stack": -0.29}, {"atom": "In137", "bonds_angstrom": {"As152": 2.725, "As130": 2.8, "As135": 2.921, "In153": 3.034}, "bond_angles_degrees": [87.0, 88.3, 92.6, 96.8, 102.9, 160.2], "iao_charge": 0.08, "iao_charge_in_the_clean_stack": 0.25}, {"atom": "In153", "bonds_angstrom": {"As151": 2.649, "As167": 2.662, "As161": 2.707, "In137": 3.034}, "bond_angles_degrees": [97.8, 102.3, 103.9, 103.9, 108.9, 136.1], "iao_charge": 0.14, "iao_charge_in_the_clean_stack": 0.25}, {"atom": "Al157", "bonds_angstrom": {"As162": 2.465, "As150": 2.47, "As165": 2.539}, "bond_angles_degrees": [103.9, 106.6, 111.9], "iao_charge": 0.22, "iao_charge_in_the_clean_stack": 0.34}], "distances_across_the_defect_angstrom": {"As145–As129": 2.48, "As145–As149": 2.49, "As145–As133": 2.51, "As149–As129": 3.92, "As129–As133": 3.96, "As149–As133": 4.0}, "new_bonds_angstrom": {"As129–As145": 2.48, "As133–As145": 2.51, "In137–In153": 3.03, "As145–As149": 2.49}, "broken_bonds_angstrom": {"In137–As145": 3.64, "As145–In153": 3.9, "As145–Al157": 4.2}, "largest_move_of_a_host_atom_angstrom": {"within 5 Å": 2.41, "beyond": 0.24}, "hirshfeld_spins": {"Al157": 0.21, "In153": 0.16, "In137": 0.12, "As151": 0.07}, "hyperfine_couplings_MHz": [{"atom": "In153", "isotope": "In-115", "isotropic": 1761.2, "principal_values": [1705.0, 1714.9, 1863.6]}, {"atom": "In137", "isotope": "In-115", "isotropic": -603.0, "principal_values": [-649.3, -642.2, -517.5]}, {"atom": "Al157", "isotope": "Al-27", "isotropic": 349.7, "principal_values": [327.7, 329.8, 391.5]}, {"atom": "As150", "isotope": "As-75", "isotropic": 85.9, "principal_values": [67.0, 68.0, 122.7]}], "localised_orbitals": [{"eV": 0.56, "spin": "up", "filling": 1.0, "share_on_the_near_atoms": 0.5, "largest_shares": {"Al157": 0.17, "In153": 0.15, "In137": 0.1, "As151": 0.06}}, {"eV": 1.28, "spin": "down", "filling": 0.0, "share_on_the_near_atoms": 0.53, "largest_shares": {"In153": 0.15, "Al157": 0.14, "In137": 0.1, "As151": 0.06}}, {"eV": 1.42, "spin": "up", "filling": 0.0, "share_on_the_near_atoms": 0.48, "largest_shares": {"As145": 0.12, "As133": 0.07, "As129": 0.05, "In137": 0.04}}, {"eV": 1.45, "spin": "down", "filling": 0.0, "share_on_the_near_atoms": 0.45, "largest_shares": {"As145": 0.12, "As133": 0.06, "As129": 0.05, "As149": 0.03}}], "included_correction_for_periodic_images_eV": 0.0, "near_atoms_angstrom": {"As145": [-0.1, 0.01, 0.04], "As133": [1.4, -1.35, -1.44], "As149": [1.39, 1.5, 1.37], "As129": [-1.29, 1.56, -1.49], "In137": [-2.5, -2.62, 0.78], "In153": [-2.97, -0.28, 2.65], "Al125": [-0.02, -2.88, -2.85], "Al158": [-0.06, 2.9, 2.88], "In121": [-2.97, -0.04, -2.82], "In155": [2.89, -0.08, 2.91], "In139": [2.97, -2.91, 0.07], "In138": [-2.94, 2.97, 0.05], "In123": [3.03, 0.11, -2.93], "Al157": [-0.2, -3.14, 2.81], "Al126": [0.08, 3.04, -2.96], "In140": [3.03, 3.02, -0.04], "As130": [-1.36, -4.2, -1.23], "As161": [-1.43, 1.31, 4.21], "As165": [1.2, -1.58, 4.25], "As135": [-4.35, -1.56, -1.21], "As150": [1.39, -4.47, 1.46], "As151": [-4.56, 1.47, 1.46], "As152": [-4.48, -4.36, 1.48], "As162": [-1.41, -4.53, 4.44], "As167": [-4.57, -1.52, 4.38]}}, "change of HSE06's formation energy in a cell of twice the area, eV": 0.04, "higher_forms_without_the_electronic_search": {"HSE06": [{"eV_higher": 0.04, "net_spin_moment_mu_B": 1, "new_bonds_angstrom": {"As129–As145": 2.46, "In137–In153": 3.06, "As145–As149": 2.46}, "broken_bonds_angstrom": {"In137–As145": 3.78, "As145–In153": 3.25, "As145–Al157": 4.58}}], "r²SCAN": [{"eV_higher": 0.1, "net_spin_moment_mu_B": 1, "new_bonds_angstrom": {"As129–As145": 2.48, "As133–As145": 2.49, "In137–In153": 3.09}, "broken_bonds_angstrom": {"In137–As145": 3.24, "As145–In153": 3.68, "As145–Al157": 4.44}}, {"eV_higher": 0.23, "net_spin_moment_mu_B": 3}, {"eV_higher": 0.27, "net_spin_moment_mu_B": 1}]}}, {"charge": "−1", "formation_energy_eV": {"HSE06": 4.66, "HISS": 5.23, "r²SCAN": 4.26}, "in_HSE06": {"net_spin_moment_mu_B": 2, "atoms": [{"atom": "As145", "bonds_angstrom": {"Al157": 2.456, "In137": 2.591, "In153": 2.618}, "bond_angles_degrees": [97.1, 101.4, 102.0], "iao_charge": -0.31, "iao_charge_in_the_clean_stack": -0.3}, {"atom": "As149", "bonds_angstrom": {"Al158": 2.457, "In140": 2.591, "In155": 2.619}, "bond_angles_degrees": [97.1, 101.5, 102.1], "iao_charge": -0.31, "iao_charge_in_the_clean_stack": -0.3}, {"atom": "As129", "bonds_angstrom": {"Al126": 2.461, "In121": 2.619, "In138": 2.62}, "bond_angles_degrees": [106.2, 113.0, 113.4], "iao_charge": -0.15, "iao_charge_in_the_clean_stack": -0.29}, {"atom": "As133", "bonds_angstrom": {"Al125": 2.461, "In123": 2.619, "In139": 2.62}, "bond_angles_degrees": [106.2, 113.1, 113.4], "iao_charge": -0.15, "iao_charge_in_the_clean_stack": -0.29}], "distances_across_the_defect_angstrom": {"As145–As149": 3.56, "As149–As129": 3.78, "As145–As133": 3.78, "As145–As129": 4.07, "As149–As133": 4.08, "As129–As133": 4.21}, "largest_move_of_a_host_atom_angstrom": {"within 5 Å": 0.29, "beyond": 0.05}, "hirshfeld_spins": {"As133": 0.56, "As129": 0.56}, "hyperfine_couplings_MHz": [{"atom": "As129", "isotope": "As-75", "isotropic": 144.1, "principal_values": [49.0, 55.0, 328.2]}, {"atom": "As133", "isotope": "As-75", "isotropic": 142.8, "principal_values": [47.4, 53.4, 327.6]}, {"atom": "As149", "isotope": "As-75", "isotropic": 90.7, "principal_values": [79.2, 80.0, 113.0]}, {"atom": "As145", "isotope": "As-75", "isotropic": 87.1, "principal_values": [76.2, 76.9, 108.2]}], "localised_orbitals": [{"eV": -0.18, "spin": "down", "filling": 1.0, "share_on_the_near_atoms": 0.41, "largest_shares": {"As145": 0.13, "As149": 0.12, "In137": 0.03, "In140": 0.03}}, {"eV": 0.42, "spin": "down", "filling": 0.0, "share_on_the_near_atoms": 0.69, "largest_shares": {"As129": 0.2, "As133": 0.2, "As149": 0.06, "As145": 0.06}}, {"eV": 0.76, "spin": "down", "filling": 0.0, "share_on_the_near_atoms": 0.73, "largest_shares": {"As133": 0.27, "As129": 0.27, "As132": 0.04}}], "included_correction_for_periodic_images_eV": 0.04, "near_atoms_angstrom": {"As145": [-1.15, -1.36, 1.3], "As149": [1.15, 1.36, 1.3], "As133": [1.38, -1.59, -1.5], "As129": [-1.39, 1.59, -1.5], "In155": [2.83, 0.09, 2.85], "In153": [-2.83, -0.09, 2.85], "In123": [2.94, 0.03, -2.84], "Al157": [-0.08, -2.91, 2.87], "In121": [-2.94, -0.03, -2.84], "Al158": [0.07, 2.92, 2.87], "In140": [2.88, 2.91, 0.16], "In137": [-2.88, -2.91, 0.16], "In139": [2.95, -2.97, 0.08], "In138": [-2.96, 2.97, 0.08], "Al125": [-0.03, -3.0, -2.93], "Al126": [0.03, 3.01, -2.93], "As130": [-1.38, -4.42, -1.43]}}, "change of HSE06's formation energy in a cell of twice the area, eV": 0.09, "higher_forms_without_the_electronic_search": {"HSE06": [{"eV_higher": 0.24, "net_spin_moment_mu_B": 0}], "r²SCAN": [{"eV_higher": 0.13, "net_spin_moment_mu_B": 0}, {"eV_higher": 0.56, "net_spin_moment_mu_B": 0, "new_bonds_angstrom": {"In123–In139": 2.91, "Al125–In139": 2.81, "As129–As133": 2.51, "As133–As145": 2.53, "As133–As149": 2.48}, "broken_bonds_angstrom": {"In123–As133": 3.77, "Al125–As133": 4.23, "As133–In139": 3.59, "In139–As147": 3.17}}, {"eV_higher": 0.62, "net_spin_moment_mu_B": 0, "new_bonds_angstrom": {"As129–As145": 2.5, "As133–As145": 2.52, "In137–In153": 2.94, "As145–As149": 2.54, "In153–Al157": 2.79}, "broken_bonds_angstrom": {"In137–As145": 3.71, "As145–In153": 3.48, "As145–Al157": 4.23, "As151–In153": 3.37}}]}}, {"charge": "−2", "formation_energy_eV": {"HSE06": 4.89, "HISS": 5.67, "r²SCAN": 4.32}, "in_HSE06": {"net_spin_moment_mu_B": 1, "atoms": [{"atom": "As145", "bonds_angstrom": {"Al157": 2.443, "In153": 2.588, "In137": 2.592}, "bond_angles_degrees": [97.8, 100.6, 102.9], "iao_charge": -0.31, "iao_charge_in_the_clean_stack": -0.3}, {"atom": "As149", "bonds_angstrom": {"Al158": 2.44, "In140": 2.597, "In155": 2.605}, "bond_angles_degrees": [96.5, 102.2, 103.0], "iao_charge": -0.31, "iao_charge_in_the_clean_stack": -0.3}, {"atom": "As129", "bonds_angstrom": {"Al126": 2.459, "In121": 2.613, "In138": 2.626}, "bond_angles_degrees": [107.1, 113.9, 114.2], "iao_charge": -0.14, "iao_charge_in_the_clean_stack": -0.29}, {"atom": "As133", "bonds_angstrom": {"Al125": 2.43, "In123": 2.586, "In139": 2.608}, "bond_angles_degrees": [97.9, 103.4, 105.5], "iao_charge": -0.31, "iao_charge_in_the_clean_stack": -0.29}], "distances_across_the_defect_angstrom": {"As145–As149": 3.54, "As145–As133": 3.6, "As149–As129": 3.82, "As149–As133": 3.86, "As129–As133": 3.94, "As145–As129": 4.11}, "largest_move_of_a_host_atom_angstrom": {"within 5 Å": 0.28, "beyond": 0.06}, "hirshfeld_spins": {"As129": 0.56}, "hyperfine_couplings_MHz": [{"atom": "As129", "isotope": "As-75", "isotropic": 281.5, "principal_values": [87.8, 91.8, 664.7]}, {"atom": "As133", "isotope": "As-75", "isotropic": 114.4, "principal_values": [94.8, 96.1, 152.4]}, {"atom": "As149", "isotope": "As-75", "isotropic": 88.5, "principal_values": [81.3, 82.0, 102.2]}, {"atom": "As136", "isotope": "As-75", "isotropic": 14.5, "principal_values": [-7.5, -6.7, 57.7]}], "localised_orbitals": [{"eV": -0.02, "spin": "up", "filling": 1.0, "share_on_the_near_atoms": 0.47, "largest_shares": {"As149": 0.15, "As145": 0.13, "In137": 0.04, "In140": 0.03}}, {"eV": -0.01, "spin": "down", "filling": 1.0, "share_on_the_near_atoms": 0.51, "largest_shares": {"As149": 0.16, "As145": 0.15, "In137": 0.04, "In140": 0.04}}, {"eV": 0.08, "spin": "up", "filling": 1.0, "share_on_the_near_atoms": 0.55, "largest_shares": {"As133": 0.21, "As145": 0.13, "As115": 0.04, "In153": 0.04}}, {"eV": 0.11, "spin": "down", "filling": 1.0, "share_on_the_near_atoms": 0.54, "largest_shares": {"As133": 0.19, "As145": 0.11, "As149": 0.04, "As115": 0.04}}, {"eV": 0.9, "spin": "down", "filling": 0.0, "share_on_the_near_atoms": 0.72, "largest_shares": {"As129": 0.48}}], "included_correction_for_periodic_images_eV": 0.14, "near_atoms_angstrom": {"As149": [1.13, 1.37, 1.33], "As145": [-1.18, -1.32, 1.35], "As133": [1.17, -1.38, -1.37], "As129": [-1.4, 1.6, -1.53], "In155": [2.83, 0.09, 2.84], "In123": [2.9, -0.1, -2.81], "In139": [2.85, -2.87, -0.05], "In140": [2.87, 2.88, 0.14], "In137": [-2.86, -2.89, 0.15], "In153": [-2.87, -0.11, 2.89], "Al157": [-0.1, -2.9, 2.87], "In121": [-2.93, -0.05, -2.86], "Al158": [0.08, 2.92, 2.89], "Al125": [0.1, -2.94, -2.89], "In138": [-2.95, 2.96, 0.1], "Al126": [0.04, 3.0, -2.95], "As130": [-1.35, -4.39, -1.44]}}, "change of HSE06's formation energy in a cell of twice the area, eV": 0.08}, {"charge": "−3", "formation_energy_eV": {"HSE06": 5.47, "HISS": 6.48, "r²SCAN": 4.72}, "in_HSE06": {"net_spin_moment_mu_B": 0, "atoms": [{"atom": "As145", "bonds_angstrom": {"Al157": 2.435, "In153": 2.586, "In137": 2.597}, "bond_angles_degrees": [97.5, 101.8, 104.4], "iao_charge": -0.3, "iao_charge_in_the_clean_stack": -0.3}, {"atom": "As149", "bonds_angstrom": {"Al158": 2.435, "In155": 2.586, "In140": 2.597}, "bond_angles_degrees": [97.5, 101.8, 104.5], "iao_charge": -0.3, "iao_charge_in_the_clean_stack": -0.3}, {"atom": "As129", "bonds_angstrom": {"Al126": 2.424, "In121": 2.582, "In138": 2.585}, "bond_angles_degrees": [98.5, 104.3, 104.8], "iao_charge": -0.31, "iao_charge_in_the_clean_stack": -0.29}, {"atom": "As133", "bonds_angstrom": {"Al125": 2.424, "In123": 2.582, "In139": 2.585}, "bond_angles_degrees": [98.5, 104.4, 104.8], "iao_charge": -0.31, "iao_charge_in_the_clean_stack": -0.29}], "distances_across_the_defect_angstrom": {"As145–As149": 3.56, "As145–As133": 3.58, "As149–As129": 3.59, "As129–As133": 3.7, "As145–As129": 3.86, "As149–As133": 3.86}, "largest_move_of_a_host_atom_angstrom": {"within 5 Å": 0.25, "beyond": 0.07}, "localised_orbitals": [{"eV": 0.2, "spin": "both", "filling": 1.0, "share_on_the_near_atoms": 0.55, "largest_shares": {"As145": 0.17, "As149": 0.15, "In137": 0.04, "In140": 0.04}}, {"eV": 0.3, "spin": "both", "filling": 1.0, "share_on_the_near_atoms": 0.54, "largest_shares": {"As149": 0.1, "As129": 0.09, "As133": 0.09, "As145": 0.09}}, {"eV": 0.47, "spin": "both", "filling": 1.0, "share_on_the_near_atoms": 0.65, "largest_shares": {"As133": 0.2, "As129": 0.2, "As132": 0.05, "As136": 0.05}}], "included_correction_for_periodic_images_eV": 0.32, "near_atoms_angstrom": {"As149": [1.16, 1.34, 1.36], "As145": [-1.16, -1.35, 1.36], "As129": [-1.19, 1.42, -1.34], "As133": [1.19, -1.42, -1.34], "In123": [2.87, -0.1, -2.79], "In121": [-2.87, 0.1, -2.79], "In153": [-2.87, -0.09, 2.85], "In155": [2.87, 0.09, 2.85], "In140": [2.86, 2.87, 0.12], "In137": [-2.86, -2.88, 0.12], "In138": [-2.88, 2.9, -0.06], "In139": [2.88, -2.9, -0.06], "Al158": [0.08, 2.92, 2.87], "Al157": [-0.08, -2.92, 2.87], "Al126": [-0.1, 2.94, -2.88], "Al125": [0.1, -2.94, -2.88], "As130": [-1.35, -4.4, -1.44]}}, "change of HSE06's formation energy in a cell of twice the area, eV": 0.0}], "charges_tried_and_not_held": {"r²SCAN": {"+2": "a hole lay in the stack's own filled states, wholly or in part"}}, "agreement_of_the_functionals": {"formation_energies_of_one_sign": "7 of 7"}, "run_times": ["r²SCAN relaxation in our DFT code (192 atoms): 98 s on 16 vCPUs (AMD EPYC).", "search of the defect's forms with the learned potential PET-MAD, 2 runs (191 atoms): 167 to 207 s each on 16 vCPUs (AMD EPYC).", "r²SCAN single point with a search for lower states in our DFT code (192 atoms): 137 s on 32 vCPUs (AMD EPYC).", "r²SCAN rough single points on the proposed forms in our DFT code, 7 runs (191 atoms): 277 to 355 s each on 16 vCPUs (AMD EPYC 9755, Intel Xeon 6975P-C).", "r²SCAN relaxation in our DFT code, 64 runs (191 to 192 atoms): 13 to 40 s each on one H100.", "relaxations with a learned potential, and not DFT, 11 runs (191 atoms): 3 to 13 s each on one shared H100.", "r²SCAN single point with a search for lower states in our DFT code, 6 runs (191 atoms): 17 to 37 s each on one H100.", "HSE06 relaxation in our DFT code (192 atoms): 211 s on 32 vCPUs (AMD EPYC).", "HSE06 single point with a search for lower states in our DFT code (192 atoms): 59 s on one H200.", "HSE06 relaxation in our DFT code, 17 runs (191 to 384 atoms): 23 to 170 s each on one H100.", "HSE06 single point with a search for lower states in our DFT code, 17 runs (191 atoms): 63 to 396 s each on one H100.", "HISS single point with a search for lower states in our DFT code, 8 runs (191 to 192 atoms): 76 to 147 s each on one H100.", "TASK single point with a search for lower states in our DFT code, 7 runs (191 atoms): 17 to 36 s each on one H100.", "TASK single point with a search for lower states in our DFT code (192 atoms): 144 s on 32 vCPUs (AMD EPYC)."]}